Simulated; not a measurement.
{"fragment": "SiCl", "formula": "SiCl", "covered_by": "Si*, 6 in the cell, or 4.8 a nm²", "face": "tetragonal MoSi₂(112)", "about": "Part of a network of reactions for the thermal atomic layer deposition of MoSi2 on itself. The slab was cut from the crystal at rev-vdW-DF2's lattice (a = 3.215, c = 7.867 Å), and is 8.3 Å thick, with its lowest 57% of atoms held and Si outermost. In rev-vdW-DF2 it had the lowest surface energy of 19 endings of 9 low-index faces that aren't polar, each in its smallest cell, at chemical potentials midway between those of the film's equilibria with its two neighbouring solids. In rev-vdW-DF2's tests of this slab with Cl, CO and an adatom, a finer k-mesh than the energies' moved an energy of adsorption by up to 0.02 eV (1.8%), a wider cell (where the site was the same) by 0.03 eV (2.3%), and more held layers by 0.09 eV (7.4%), where the percentages are of those energies' mean size. Its outer atoms shift off their symmetric places, in patterns that lie within 0.02 eV a cell of one another. The film is taken to be this form of the crystal, though it may grow in another, or be amorphous.", "method": "Plane-wave PAW DFT in our DFT code. rev-vdW-DF2 made the structures and vibrations, from starts that learned potentials proposed, and r²SCAN+rVV10, optB88-vdW and RPBE are single points on those structures. optB88-vdW is close kin to rev-vdW-DF2, so their agreement shows little. RPBE has no dispersion, so it binds large fragments too weakly, to the slab and to each other. A star marks what is adsorbed. Energies are electronic, with no zero-point energy unless they say so. PET-MAD ran with D3 dispersion. The slab is Mo24Si60, with its lowest 48 atoms held, in a cell of 1.24 nm² by 25 Å, with a dipole correction. Its k-mesh is 2×2 shifted for structures and 3×3 for energies, which are extrapolated from a Gaussian smearing of 0.2 eV. Each energy had a search for lower electronic states. rev-vdW-DF2's also tested for a magnet, and the other methods have spin only where it found one. In a bond or a structure the slab's atoms are marked (s) and the layer's (l), and z is from the slab's highest atom under the layer alone. Atoms count as bonded within 1.22 times the sum of their covalent radii plus 0.1 Å, and hollows of different stacking aren't told apart. Wavenumbers are with the slab held still, so by the reduced mass the stretch of a bond to one of its atoms is too low, by up to about half where that atom is much the lighter. The layer is held still too, so the stretch of a heavy atom's bond to one of its light atoms can be several times too low. The layer serves as the surface. Its atoms stay near their places in the lowest arrangement found in which all touch the slab, and none of the slab's moves by over about 1.8 Å. Each energy is taken against that layer alone. Whatever the equation names is added to the whole layer. Whether such a layer would form, or last at a process's temperature, isn't tested here.", "the_layer_alone_in_rev-vdW-DF2": {"copies_by_their_bonds": {"Si to 5 Si": 2, "Si to 1 Mo and 4 Si": 2, "Si to 1 Mo and 2 Si": 2}, "contacts_of_bonding_length_between_copies": {"Si–Si": 2}, "it_rebuilds_the_face": "It moves atoms of the slab by up to about 1.3 Å."}, "known_errors": ["Against 9 binding energies of H, O and small molecules on Ru, Rh and Ir, derived from measurements, the mean absolute error was 0.33 eV (29% of the mean size) in rev-vdW-DF2, 0.49 (43%) in r²SCAN+rVV10, 0.33 (29%) in optB88-vdW and 0.29 (25%) in RPBE. In rev-vdW-DF2, all of them were too strong. RPBE's error is mostly that of NH₃ and two alkanes, which it binds too weakly or not at all. In rev-vdW-DF2, 7 differences between them of over 0.2 eV (0.61 on average) were 25% off, and 100% had the right sign. So rev-vdW-DF2 missed our pass mark (0.2 eV and 25%, with differences under 50% off and 85% right in sign). Trends between faces are barely tested. No measured case had a halogen, a precursor or a large ligand, or was on Mo or a compound.", "That check is of clean faces. Among spectators only two values were checked, water's binding among O on Ru and CO's barrier to burning among O on Rh (with 0.44 of a layer, against the measured 0.5), and the mean absolute error was 0.18 eV (20% of the mean size) in rev-vdW-DF2, 0.33 (37%) in r²SCAN+rVV10, 0.18 (21%) in optB88-vdW and 0.27 (30%) in RPBE. These are too few for a pass.", "A lower arrangement may exist. A fragment that is no step's reactant has seldom had such a start.", "Of 161 random states and tops on covered faces, a search twice as long from another seed found one lower by over 0.1 eV for 29 (18%), by 1.12 eV at most, and only a higher one for 25. It found one for 1 of the 2 that had none.", "In 14 random cases with no spin in the narrower cells, VASP's r²SCAN+rVV10 gave the saddles' heights over their two ends within 0.008 eV of this program's on average (1.0% of their mean size), and 0.04 eV at worst."], "search": "The learned potential PET-MAD relaxed 40 starts, and then 16 changes to the lowest. Another learned potential relaxed the lowest again, with more starts. DFT relaxed 3 of the proposed structures.", "reaction": "SiH4(g) + HCl(g) → SiCl* + 2.5 H2(g)", "its_energy_eV": {"covered": {"rev-vdW-DF2": -1.55, "r²SCAN+rVV10": -1.68, "optB88-vdW": -1.47, "RPBE": -1.02, "range": "0.66 eV, 46% of their mean size (0.21 eV without RPBE)", "signs": "agree"}, "clean": {"rev-vdW-DF2": -1.1, "r²SCAN+rVV10": -1.13, "optB88-vdW": -0.98, "RPBE": -0.62}}, "rise_from_the_clean_face_eV": {"rev-vdW-DF2": -0.45, "r²SCAN+rVV10": -0.55, "optB88-vdW": -0.49, "RPBE": -0.4, "range": "0.15 eV, 32% of their mean size (0.10 eV without RPBE)", "signs": "agree"}, "in_rev-vdW-DF2": {"bonded": "Si to 1 Mo and 3 Si", "bonded_on_the_clean_face": "Si to 1 Mo and 4 Si", "bonds_to_the_slab_Å": {"Si1–Si(s)": [2.27, 2.88], "Si1–Si(l)": [2.34], "Si1–Mo(s)": [2.6]}, "own_bonds_Å": {"Si1–Cl2": 2.08}, "bader_charge_e": -0.07, "bader_charges_e": {"Si1": 0.67, "Cl2": -0.74}, "work_function_eV": {"the_layer_alone": 4.69, "with_it": 4.72}, "wavenumbers_cm-1": "65 77 178 232 344 530", "structure_Å": "Si1 0.00 0.00 0.35; Cl2 0.26 0.92 2.20; Mo(s) -0.12 1.15 -1.98; Si(s) 2.33 0.26 -1.32; Si(s) -1.99 -0.27 -0.72; Si(l) 1.05 -2.02 -0.21"}, "doubts": ["Some of these results are doubtful; see the notes after them."], "notes_on_the_results": {"doubts": ["SiCl* on the clean face moves distant atoms of the slab by up to 0.44 Å, so its energy may include a change of the face itself."]}, "run_times": ["a search for a fragment's layers with the learned potential PET-MAD (113 atoms): 2,237 s on 16 vCPUs (AMD EPYC).", "anneals by molecular dynamics, and relaxations with a learned potential, and not DFT (90 atoms): 130 s on one shared H100.", "relaxations with a learned potential, and not DFT, 2 runs (90 to 92 atoms): 1 to 8 s each on one shared H100.", "rev-vdW-DF2 relaxation of a slab in our DFT code, 8 runs (90 to 92 atoms): 49 to 146 s each on 16 vCPUs (AMD EPYC, Intel Xeon).", "rev-vdW-DF2 single point on a slab in our DFT code, with a search for lower electronic states, 3 runs (90 to 92 atoms): 27 to 894 s each on 16 vCPUs (AMD EPYC, Intel Xeon).", "a search for a fragment's poses with the learned potential PET-MAD (92 atoms): 220 s on 16 vCPUs (Intel Xeon).", "r²SCAN+rVV10 single point on a slab in our DFT code, with a search for lower electronic states, 2 runs (90 to 92 atoms): 81 to 495 s each on 16 vCPUs (AMD EPYC, Intel Xeon).", "optB88-vdW single point on a slab in our DFT code, with a search for lower electronic states, 2 runs (90 to 92 atoms): 35 to 119 s each on 16 vCPUs (AMD EPYC, Intel Xeon).", "RPBE single point on a slab in our DFT code, with a search for lower electronic states, 2 runs (90 to 92 atoms): 27 to 41 s each on 16 vCPUs (AMD EPYC).", "rev-vdW-DF2 force constants of an adsorbate by finite differences in our DFT code (92 atoms): 128 s on 16 vCPUs (AMD EPYC)."]}